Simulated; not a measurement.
{"formula": "Zr3Co6Ge2", "space_group": "Im-3m", "property": "magnetic ground state among collinear orders", "method": {"name": "r²SCAN", "program": "dft", "known_error": "On metals of V to Ni other than oxides and halides in our tests, it told rightly whether a magnet has a net moment or is an antiferromagnet in 82 of 96, made strong magnets' net moments 14% too large on average, and gave moments to 13 of 22 that have no magnetic order. Its competing phases and elements may have used any of our builds. Put on one zero, their energies agreed within 0.13 meV per atom in nine of ten, but about one magnetic run in fifty ended in another state."}, "notes": ["The moments are spins alone, and a site's is that within a sphere whose radius is about 0.4 of its atom's shortest bond.", "Moments that are too large can reverse the polarisation's sign, as they do in iron.", "r²SCAN puts the magnetic metals Cr, Fe and Co too low in energy beside many of their compounds, so one that has been made can seem unstable, most of all where that element is among its competing phases.", "In our tests r²SCAN made most magnetic metals' net moments too large, a few by over half. A weak moment can be several times too large, and even a large one may not be real."], "caution": "Some of these results are doubtful; see the notes after them.", "values": {"magnetic_order": "ferromagnetic", "kind_of_order_is_decided_in_this_method": true, "net_moment_μB_per_formula_unit": 8.68, "magnetisation_T": 0.64, "site_moments_μB": {"Zr": -0.15, "Co": 1.62, "Ge": 0.03}, "spin_polarisation_at_fermi_level_percent": -63, "list_of_orders": [{"order": "parallel spins", "energy_meV_per_magnetic_atom": 0}, {"order": "spins opposed in 1/4 of the Co–Co pairs at 2.49 Å, 1/3 at 2.72 Å and half at 4.15 Å (1.1 to 1.5 μB on Co)", "energy_meV_per_magnetic_atom": 40}, {"order": "spins opposed in 1/3 of the Co–Co pairs at 2.49 Å, half at 2.72 Å and 2/3 at 4.15 Å (1.0 to 1.3 μB on Co)", "energy_meV_per_magnetic_atom": 49}, {"order": "spins opposed in 1/3 of the Co–Co pairs at 2.49 Å, none at 2.72 Å and 2/3 at 4.15 Å (1.2 μB on Co)", "energy_meV_per_magnetic_atom": 53}, {"order": "spins opposed in all of the Co–Co pairs at 2.49 Å, none at 2.72 Å and none at 4.15 Å (0.9 μB on Co)", "energy_meV_per_magnetic_atom": 89}]}, "structure": {"cell": {"a": 8.595}, "sites": [["Zr", "12e", 0.284, 0, 0], ["Co", "24h", 0, 0.3418, 0.3418], ["Ge", "8c", 0.25, 0.25, 0.25]], "relaxed_in": "r²SCAN", "starting_structure": "a calculated one from the Alexandria database"}, "ground_state": {"method": "r²SCAN", "program": "dft", "energy_above_hull_meV_per_atom": 74}, "notes_on_the_results": {"notes": ["By their coarse meshes of k-points, the list's energies can be several meV off.", "The polarisation is averaged over about 0.1 eV, and is negative since it favours the minority spin.", "This is the lowest state found from 11 collinear starts. The list's distances and energies, per Co, are from rougher runs with fewer k-points, on the structure relaxed from parallel spins. With the two compared states relaxed and with the full k-points, the best other state of short period (spins opposed in 1/3 of the pairs at 2.49 Å, half at 2.72 Å and 2/3 at 4.15 Å) lies 34 meV per Co higher. An order that turns over less often, as with two layers up and two down, or unevenly, as with one spin in four, lies closer to parallel spins, at +27 meV per Co with the full k-points, but isn't counted as the best other state. The list leaves out further states, from +55 up."]}}